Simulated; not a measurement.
{"formula": "Y2Co2Al", "space_group": "Cmmm", "property": "electric field gradients and quadrupole couplings", "method": {"name": "r²SCAN", "program": "dft", "known_error": "In our tests on 74 crystals, none a known magnet or with a U, 83 quadrupole couplings lay typically 10% from the measured ones, but small ones can be far off, and in four salts with nearly degenerate d orbitals Fe's Mössbauer splittings were mostly 1.6 to 3 times too large."}, "notes": ["The gradients are for atoms at rest. Vzz is the tensor's principal value of largest size. A coupling is the size of eQVzz/h, for the isotope's tabulated quadrupole moment Q (Stone, IAEA, INDC(NDS)-0833, 2021).", "The gradients are those of the magnetic state, whose order, uneven filling of the orbitals or slight distortion can give a site a gradient or an asymmetry that the structure's symmetry forbids. Where it makes a site's atoms differ, the largest is given. An NQR line leaves out the hyperfine field of that order, which would split it.", "The remaining notes are on the crystal's structure and ground state.", "r²SCAN puts the magnetic metals Cr, Fe and Co too low in energy beside many of their compounds, so one that has been made can seem unstable, most of all where that element is among its competing phases.", "r²SCAN can give a metal moments that are too large, or that the real one lacks, and can choose the wrong order."], "caution": "Some of these results are doubtful; see the notes after them.", "structure": {"cell": {"a": 3.757, "b": 13.361, "c": 3.965}, "sites": [["Y", "4i", 0, 0.1313, 0], ["Co", "4j", 0, 0.2944, 0.5], ["Al", "2c", 0.5, 0, 0.5]], "relaxed_in": "r²SCAN", "starting_structure": "a calculated one from the Alexandria database"}, "values": {"sites": {"Y": {"Vzz_1e21_V_per_m2": -2.87, "asymmetry": 0.79}, "Co": {"Vzz_1e21_V_per_m2": -4.17, "asymmetry": 0.74, "isotope": "59Co", "quadrupole_coupling_size_MHz": 42.3, "highest_NQR_line_MHz": 8.53}, "Al": {"Vzz_1e21_V_per_m2": -2.07, "asymmetry": 0.33, "Vzz_axis": "along b (towards a neighbouring Co)", "isotope": "27Al", "quadrupole_coupling_size_MHz": 7.33, "highest_NQR_line_MHz": 2.15}}}, "ground_state": {"method": "r²SCAN", "program": "dft", "energy_above_hull_meV_per_atom": 34, "magnetic_order": "antiferromagnetic"}, "notes_on_the_results": {"notes": ["By Löwdin's projections, Al's p orbital along the axis of Vzz holds 0.90 electrons, and the two across it 0.79 each on average. These counts move charge from anions to cations, so they compare only between sites with like neighbours, and to about 0.03 electron. In our tests an imbalance of under 0.2 electron followed the gradient poorly.", "At Y and Co, a coarser mesh of k-points may change the gradient by up to a quarter, or by 0.04 × 10²¹ V/m² where it is small.", "The remaining notes are on the crystal's structure and ground state.", "Another structure of this formula, one built by analogy with a form of Tb₂Co₂Al, in space group Immm, lies 26 meV per atom below the crystal."]}, "run_times": {"this_property": ["r²SCAN single point with electric field gradients, 2 runs (10 atoms, spin-polarised): 62 s (2,160 k-points) and 65 s (1,120 k-points) on 16 vCPUs (Intel Xeon).", "r²SCAN single point (10 atoms, 540 k-points, spin-polarised): 36 s on 16 vCPUs (Intel Xeon).", "Together these used 43 vCPU-minutes."]}}